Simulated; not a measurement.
{"material": "amorphous SiO₂/largely crystalline HfO₂ with an oxide layer of 50% C and 50% Ca", "family": "dipole layers between amorphous silica and largely crystalline hafnia", "design": {"dopant": "C", "codopant": "Ca", "share": 50}, "added_cations_1e14_per_cm2": {"C": 3.63, "Ca": 3.63}, "method": "Learned potentials made this structure. NEP89 quenched the two films, and PET-MAD relaxed them, and then, with every mass set to 25 u, melted the middle of the stack at 5000 K, held it at 3200 K for 4.5 ps, cooled it to 1400 K in 9 ps and then to 100 K, and relaxed it. r²SCAN at 500 eV (PAW, Γ point, dipole correction) then relaxed it for up to 12 steps, towards 0.12 eV/Å. Atoms tagged 0 stayed where the potentials put them, and those tagged 2 moved as one body. The undoped stacks' and crystalline oxides' values were calculated beforehand in the DFT code, with the same PAW files. A threshold shift is the vacuum step of a blank, which is the same stack with a layer of HfO₂, less this stack's. In trials with C alone, no chain of bonds joined the silica to the hafnia in 12 of 16 cells. The shift of such a cell is that of two separate faces with the oxide between them, and not of a bonded gate stack. About half of the carbon was free CO₂.", "check_against_measurements": "This method missed its check: for six elements, differences between mean shifts were 0.32 V off, where 0.25 was allowed and predicting no change gives 0.44. That supports a large change's direction, and not its size. The other quantities are unchecked. No measured shift was compared for C. No measured shift was compared for Ca.", "limits": "There is no silicon channel, gate metal or fixed charge, and the layer was put at the interface by hand. The potentials have no explicit long-range electrostatics. PET-MAD's energies favour large dipoles more than r²SCAN's do, so it probably exaggerates differences between layers. The slab's free faces can set its gap. The melt's height is fixed by an assumed volume for each oxide, which the added thickness mostly repeats.", "note": "This is one small glass. Its step scatters from glass to glass by 0.6 to 1.2 V, depending on the layer, so only the mean of many is a prediction. A state's shares are as the DFT code divides it among the atoms, and another division would give other shares.", "zero_of_the_shifts": "The blank only adds HfO₂ to HfO₂, which should shift nothing, yet its vacuum step lies 0.26 ± 0.05 V from that of the stack with no layer, for an unknown cause. So the zero of these shifts is unsure by about that much, and those from the blank were mostly more negative than the measured ones.", "threshold_shift_of_all_cells_V": {"mean": -0.777, "standard_error": 0.092, "cells": 124, "mean_from_the_stack_with_no_layer": -0.517}, "r2SCAN": {"vacuum_step_hafnia_less_silica_eV": -0.31, "slab_gap_eV": 3.196, "highest_filled_state_shares": {"O": 0.94, "Si": 0.01, "Hf": 0.03, "Ca": 0.02, "C": 0.01}, "lowest_empty_state_shares": {"O": 0.51, "Si": 0.49, "Hf": 0.0, "Ca": 0.0, "C": 0.0}, "threshold_shift_V": -0.486, "largest_force_left_eV_per_angstrom": 0.603, "dopants": {"C": {"effective_coordination_number": 2.68, "oxygen_bond_angstrom": 1.254, "share_of_its_oxygens_on_Si": 0.0, "share_of_its_oxygens_on_Hf": 0.64}, "Ca": {"effective_coordination_number": 4.56, "oxygen_bond_angstrom": 2.317, "share_of_its_oxygens_on_Si": 0.26, "share_of_its_oxygens_on_Hf": 0.74}}, "Si_O_Si_bridges": 43, "oxygens_on_one_Si": 9, "O_O_bonds": 0}, "structure_from_the_learned_potentials": {"cell_angstrom": [10.5, 10.5, 29.0], "elements": "O Si O O Si O O O Si O O O Si Si O O Si O O Si Si Si O O O O O O O Si Si O O Si O Si Si O Si O O O O O O O Si O O Si O Si O Si O Si O O O Si O O O Si O O Si Si O O O O O O Hf O O Hf O Hf O Hf O O Hf O O O O O O Hf O O Hf Hf O O Hf O Hf O O O O O O Hf Hf Hf O Hf O Hf Hf O Hf O O O O Hf O O O Hf Hf O O Hf O O O Hf O O Hf O O O Hf O O O O Ca O C O O O Ca O O C O Ca C O O C Ca O O", "tags": "11101001111001111000000001101101110011010000100011111010011010010000101122212222121121212211212111112211211111222112112211221221122212111222122111111111111111111111", "positions_angstrom": [[10.422, 7.527, 14.367], [9.641, 8.978, 14.321], [6.054, 6.276, 8.916], [5.727, 4.44, 7.157], [9.723, 6.069, 14.034], [9.86, 3.636, 5.758], [4.069, 10.345, 7.496], [6.588, 8.465, 12.734], [1.74, 2.792, 12.96], [6.802, 3.858, 9.493], [10.405, 5.688, 12.58], [3.89, 1.062, 5.154], [5.192, 7.603, 5.942], [6.234, 0.906, 10.804], [0.796, 5.074, 10.044], [3.238, 5.703, 8.923], [1.659, 6.114, 9.143], [2.062, 2.992, 5.506], [9.553, 6.292, 5.916], [6.739, 4.906, 8.315], [4.602, 10.347, 5.951], [10.162, 10.208, 6.384], [0.714, 2.523, 7.694], [4.682, 3.587, 5.07], [3.867, 2.398, 7.412], [5.568, 9.117, 15.603], [2.347, 1.466, 12.121], [0.279, 1.008, 5.586], [8.948, 2.306, 9.078], [8.34, 8.502, 9.125], [3.622, 2.554, 5.793], [1.651, 7.487, 10.008], [5.15, 0.629, 11.883], [7.804, 9.02, 11.84], [6.201, 0.14, 6.118], [4.479, 6.776, 8.785], [2.866, 8.243, 10.819], [0.606, 1.183, 10.068], [4.22, 1.172, 8.438], [3.088, 1.426, 9.531], [7.399, 4.626, 5.182], [4.439, 8.884, 5.244], [8.222, 4.952, 7.629], [5.248, 6.187, 5.147], [5.642, 1.108, 9.25], [1.017, 6.368, 7.623], [5.783, 4.693, 5.565], [9.318, 7.638, 8.251], [0.509, 3.22, 11.952], [10.443, 4.586, 11.368], [2.414, 9.797, 10.789], [2.095, 0.866, 10.644], [9.115, 9.263, 12.763], [8.778, 4.847, 6.082], [7.358, 10.156, 10.785], [7.301, 9.563, 6.621], [8.658, 9.953, 5.842], [10.051, 5.03, 15.221], [3.088, 7.905, 12.359], [10.303, 7.266, 7.007], [7.304, 2.096, 11.164], [10.142, 0.188, 7.938], [4.367, 7.405, 7.312], [8.057, 3.108, 10.192], [7.586, 9.566, 8.224], [0.325, 8.695, 6.353], [10.347, 1.604, 8.705], [0.586, 2.57, 6.078], [8.93, 4.277, 10.877], [6.732, 8.081, 6.219], [8.288, 7.954, 10.596], [4.214, 7.93, 9.902], [8.731, 9.425, 21.916], [5.232, 6.702, 22.115], [1.733, 8.176, 23.501], [6.913, 10.078, 20.159], [3.474, 1.78, 23.925], [10.478, 0.34, 22.395], [5.225, 4.173, 21.919], [10.479, 5.589, 22.402], [3.938, 8.191, 16.82], [5.234, 8.175, 23.506], [8.279, 1.995, 15.466], [8.658, 2.548, 18.142], [6.98, 0.338, 22.402], [3.523, 5.414, 20.303], [6.978, 1.778, 23.93], [1.397, 0.152, 17.944], [10.482, 9.471, 23.868], [1.73, 6.702, 22.113], [8.675, 5.028, 17.972], [8.629, 3.831, 19.79], [1.728, 1.452, 22.109], [0.106, 2.882, 19.781], [8.726, 2.925, 23.506], [1.736, 9.588, 19.682], [3.534, 0.047, 20.287], [6.391, 4.188, 12.758], [10.283, 1.351, 18.501], [7.191, 5.414, 20.252], [1.726, 2.924, 23.502], [6.985, 9.472, 23.878], [7.208, 3.87, 15.808], [3.975, 5.715, 16.303], [3.481, 7.032, 23.925], [5.246, 4.972, 18.392], [3.296, 2.903, 19.604], [5.078, 3.705, 19.904], [1.402, 0.826, 15.728], [3.68, 6.426, 18.476], [10.478, 1.777, 23.926], [3.48, 5.589, 22.4], [8.731, 6.702, 22.114], [6.792, 7.65, 14.53], [1.725, 4.157, 19.828], [8.729, 1.455, 22.113], [9.241, 3.602, 16.45], [0.189, 8.312, 19.61], [3.484, 9.474, 23.877], [10.483, 7.029, 23.929], [10.42, 5.324, 20.294], [8.846, 9.256, 19.73], [5.237, 9.422, 21.92], [5.23, 1.451, 22.116], [8.242, 7.716, 18.604], [8.733, 8.176, 23.503], [6.979, 5.587, 22.403], [0.376, 2.405, 16.834], [1.894, 5.481, 18.275], [3.479, 0.338, 22.399], [6.969, 4.22, 23.88], [1.736, 9.423, 21.915], [3.07, 0.202, 15.19], [5.226, 2.926, 23.505], [6.851, 2.842, 19.979], [10.452, 0.225, 20.288], [5.08, 9.33, 19.779], [8.72, 4.174, 21.922], [6.983, 7.028, 23.931], [1.726, 4.173, 21.919], [6.95, 6.22, 18.454], [10.471, 4.22, 23.876], [3.475, 4.223, 23.877], [3.092, 8.152, 19.372], [8.942, 10.384, 18.119], [3.8, 10.136, 13.234], [8.252, 8.877, 15.204], [5.002, 6.138, 15.751], [5.03, 6.388, 14.473], [1.15, 2.189, 14.316], [4.759, 5.431, 11.682], [7.295, 0.125, 16.596], [2.717, 4.018, 13.133], [0.082, 10.079, 14.94], [5.568, 4.787, 12.216], [8.132, 6.355, 13.94], [10.364, 6.556, 18.404], [4.85, 9.024, 16.704], [5.241, 9.813, 17.675], [6.057, 1.916, 15.738], [7.076, 2.6, 15.63], [2.821, 6.065, 13.619], [6.131, 6.482, 16.351], [5.503, 7.465, 19.139]]}, "structure_after_r2SCAN": {"cell_angstrom": [10.5, 10.5, 29.0], "elements": "O Si O O Si O O O Si O O O Si Si O O Si O O Si Si Si O O O O O O O Si Si O O Si O Si Si O Si O O O O O O O Si O O Si O Si O Si O Si O O O Si O O O Si O O Si Si O O O O O O Hf O O Hf O Hf O Hf O O Hf O O O O O O Hf O O Hf Hf O O Hf O Hf O O O O O O Hf Hf Hf O Hf O Hf Hf O Hf O O O O Hf O O O Hf Hf O O Hf O O O Hf O O Hf O O O Hf O O O O Ca O C O O O Ca O O C O Ca C O O C Ca O O", "tags": "11101001111001111000000001101101110011010000100011111010011010010000101122212222121121212211212111112211211111222112112211221221122212111222122111111111111111111111", "positions_angstrom": [[10.088, 7.217, 14.408], [9.324, 8.68, 14.275], [6.055, 6.275, 8.904], [5.727, 4.44, 7.157], [9.428, 5.797, 13.88], [9.86, 3.636, 5.758], [4.069, 10.345, 7.496], [6.356, 8.319, 12.51], [1.634, 2.718, 12.906], [6.768, 3.82, 9.466], [10.356, 5.564, 12.528], [3.89, 1.062, 5.154], [5.192, 7.603, 5.942], [6.266, 0.802, 10.678], [0.797, 4.985, 9.994], [3.24, 5.691, 8.86], [1.667, 6.071, 9.133], [2.062, 2.992, 5.506], [9.553, 6.292, 5.916], [6.739, 4.906, 8.315], [4.602, 10.347, 5.951], [10.162, 10.208, 6.384], [0.714, 2.523, 7.694], [4.682, 3.587, 5.07], [3.867, 2.398, 7.412], [5.156, 8.766, 15.183], [2.367, 1.444, 12.093], [0.279, 1.008, 5.586], [8.933, 2.292, 9.032], [8.285, 8.458, 9.114], [3.622, 2.554, 5.793], [1.657, 7.385, 10.074], [5.133, 0.444, 11.666], [7.655, 8.823, 11.726], [6.201, 0.14, 6.118], [4.479, 6.776, 8.785], [2.854, 8.242, 10.825], [0.634, 1.194, 10.041], [4.22, 1.172, 8.438], [3.139, 1.451, 9.562], [7.399, 4.626, 5.182], [4.439, 8.884, 5.244], [8.222, 4.952, 7.629], [5.248, 6.187, 5.147], [5.698, 1.097, 9.141], [1.017, 6.368, 7.623], [5.783, 4.693, 5.565], [9.318, 7.638, 8.251], [0.402, 3.091, 11.87], [10.412, 4.485, 11.287], [2.346, 9.76, 10.621], [2.114, 0.838, 10.621], [8.932, 8.978, 12.695], [8.778, 4.847, 6.082], [7.4, 10.032, 10.675], [7.301, 9.563, 6.621], [8.658, 9.953, 5.842], [9.562, 4.674, 15.018], [3.036, 7.965, 12.375], [10.303, 7.266, 7.007], [7.32, 1.987, 11.1], [10.142, 0.188, 7.938], [4.367, 7.405, 7.312], [8.02, 3.057, 10.148], [7.586, 9.566, 8.224], [0.325, 8.695, 6.353], [10.347, 1.604, 8.705], [0.586, 2.57, 6.078], [8.882, 4.238, 10.821], [6.732, 8.081, 6.219], [8.14, 7.755, 10.515], [4.202, 7.911, 9.908], [8.141, 8.88, 21.454], [4.642, 6.158, 21.654], [1.142, 7.632, 23.039], [6.342, 9.548, 19.7], [2.884, 1.236, 23.463], [9.888, -0.205, 21.933], [4.635, 3.628, 21.457], [9.888, 5.044, 21.94], [3.432, 7.832, 16.272], [4.644, 7.631, 23.044], [7.957, 1.398, 14.923], [8.018, 1.958, 17.629], [6.39, -0.206, 21.94], [2.929, 4.882, 19.828], [6.388, 1.233, 23.468], [0.892, -0.242, 17.593], [9.892, 8.927, 23.406], [1.14, 6.157, 21.651], [8.045, 4.453, 17.538], [7.98, 3.259, 19.347], [1.138, 0.908, 21.647], [-0.553, 2.357, 19.375], [8.136, 2.38, 23.044], [1.171, 9.064, 19.254], [2.965, -0.489, 19.835], [5.433, 3.526, 12.481], [9.693, 0.827, 18.088], [6.582, 4.852, 19.814], [1.136, 2.379, 23.04], [6.395, 8.927, 23.416], [6.768, 3.23, 15.051], [3.538, 5.379, 15.813], [2.891, 6.488, 23.463], [4.661, 4.435, 17.916], [2.674, 2.384, 19.113], [4.448, 3.179, 19.438], [1.124, 0.57, 15.548], [3.099, 5.894, 18.021], [9.888, 1.233, 23.464], [2.89, 5.044, 21.938], [8.141, 6.158, 21.652], [6.458, 7.312, 14.195], [1.098, 3.637, 19.358], [8.139, 0.91, 21.651], [8.697, 3.093, 16.03], [-0.368, 7.789, 19.086], [2.894, 8.93, 23.415], [9.893, 6.485, 23.468], [9.852, 4.817, 19.812], [8.288, 8.701, 19.29], [4.647, 8.878, 21.458], [4.64, 0.906, 21.654], [7.675, 7.156, 18.193], [8.143, 7.631, 23.041], [6.389, 5.043, 21.942], [-0.137, 2.045, 16.552], [1.328, 4.958, 17.792], [2.889, -0.206, 21.937], [6.379, 3.676, 23.418], [1.146, 8.879, 21.454], [2.844, -0.021, 15.18], [4.636, 2.382, 23.043], [6.218, 2.288, 19.489], [9.867, -0.315, 19.843], [4.511, 8.803, 19.332], [8.13, 3.63, 21.46], [6.393, 6.484, 23.469], [1.136, 3.628, 21.457], [6.37, 5.691, 18.036], [9.881, 3.676, 23.414], [2.885, 3.679, 23.415], [2.515, 7.643, 18.848], [8.41, 9.827, 17.692], [4.059, 10.241, 13.408], [7.869, 8.514, 15.026], [4.607, 5.763, 15.3], [4.688, 6.063, 14.044], [1.024, 2.038, 14.213], [4.371, 5.248, 11.328], [6.77, -0.209, 16.301], [2.494, 4.03, 13.09], [-0.215, 9.791, 14.836], [4.874, 4.368, 11.916], [7.869, 6.098, 13.564], [9.781, 6.026, 17.886], [4.358, 8.647, 16.249], [4.746, 9.373, 17.266], [5.751, 1.24, 14.631], [6.752, 1.968, 14.797], [2.369, 6.138, 13.534], [5.728, 6.038, 15.948], [4.913, 6.939, 18.672]]}, "run_times": ["melt and quench of 2 cells with the learned potential PET-MAD, 64 runs (164 atoms): 2,156 to 4,932 s each on 4 vCPUs (AMD EPYC, Intel Xeon).", "r²SCAN relaxation, 125 runs (164 atoms): 141 to 1,114 s each on 16 vCPUs (AMD EPYC, Intel Xeon).", "HSE06 single point, 4 runs (164 atoms): 451 to 696 s each on 16 vCPUs (AMD EPYC)."]}